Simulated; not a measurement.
{"formula": "Y2ScSnC", "space_group": "P4/mmm", "property": "relaxed structure and formation energy", "method": {"name": "r²SCAN", "program": "dft", "known_error": "On alloys and other crystals with few anions or none in our tests, it missed measured formation enthalpies by 0.05 eV per atom and volumes by 1.5% on average. Its competing phases and elements may have used any of our builds. Put on one zero, their energies agreed within 0.13 meV per atom in nine of ten, but about one magnetic run in fifty ended in another state."}, "notes": ["A learned potential took the relaxation's first steps, and DFT finished it. No distortion of lower symmetry was looked for, except any that an order of spins or orbitals brings, so the crystal may be unstable against one.", "The values with spin–orbit coupling rest on a further run, with no atom moved. All the others leave it out.", "The hull is built from a list of measured and predicted phases of these elements, in the same method. Most of those were relaxed by a learned potential and then loosely by DFT, which in a few left the potential's cell as it was.", "In our tests the cohesive energies of 22 transition metals missed by 0.4 eV per atom on average, and a compound carries its elements' errors in proportion.", "The states at the Fermi level are averaged over about 0.1 eV.", "Our list of phases has no other structure of this formula, so none was compared.", "r²SCAN puts grey tin, the reference for Sn, about 0.1 eV per atom too far below white tin, the metal (against the real difference in Mehl et al., arXiv:2010.07168). So a metal's formation energy can be about 0.1 eV too high for each Sn atom, as our fit to measured intermetallics also finds, with a wide scatter. That changes its energy above the hull only where elemental Sn is a competing phase."], "values": {"formation_energy_eV_per_atom": -0.801, "energy_above_hull_meV_per_atom": 19, "cohesive_energy_eV_per_atom": 5.43, "band_gap_eV": 0.0, "states_at_fermi_level_per_eV_per_atom": 0.47, "unenhanced_sommerfeld_coefficient_mJ_per_K2_per_mol_of_atoms": 1.1, "density_g_per_cm3": 5.39, "volume_Å3_per_atom": 21.76, "magnetic_order": "none", "formation_energy_with_spin_orbit_eV_per_atom": -0.801, "band_gap_with_spin_orbit_eV": 0.0, "states_at_fermi_level_with_spin_orbit_per_eV_per_atom": 0.47, "dimensions_of_bonding": 3, "is_polar": false, "nearest_neighbours_Å": {"Sc–C": 2.28, "Y–C": 2.44, "Y–Sn": 3.34}, "neighbours": {"Y": "2 C at 2.44 Å (180° apart), 4 Sc at 3.34 Å, 4 Sn at 3.34 Å and 4 Y at 3.45 Å", "Sc": "2 C at 2.28 Å (180° apart), 8 Y at 3.34 Å and 4 Sn at 3.45 Å", "Sn": "8 Y at 3.34 Å and 4 Sc at 3.45 Å [cuboctahedron]", "C": "2 Sc at 2.28 Å and 4 Y at 2.44 Å [CSc₂Y₄ octahedron]"}, "lowest_mixture_of_other_formulas": [{"formula": "Y3SnC", "space_group": "Pm-3m", "share_of_atoms": 0.667, "formation_energy_eV_per_atom": -0.78, "structure_is_from": "the Materials Project"}, {"formula": "Sc3SnC", "space_group": "Pm-3m", "share_of_atoms": 0.333, "formation_energy_eV_per_atom": -0.898, "structure_is_from": "the Materials Project"}], "energy_above_that_mixture_meV_per_atom": 19}, "structure": {"cell": {"a": 4.881, "c": 4.569}, "sites": [["Y", "2e", 0, 0.5, 0.5], ["Sc", "1a", 0, 0, 0], ["Sn", "1c", 0.5, 0.5, 0], ["C", "1b", 0, 0, 0.5]], "relaxed_in": "r²SCAN", "before_relaxation": {"source": "a calculated one from the Alexandria database", "space_group": "P4/mmm", "cell": {"a": 4.893, "c": 4.581}, "sites": [["Y", "2e", 0, 0.5, 0.5], ["Sc", "1a", 0, 0, 0], ["Sn", "1c", 0.5, 0.5, 0], ["C", "1b", 0, 0, 0.5]]}}, "notes_on_the_results": {"notes": ["The formation energy is relative to hcp Y (ferromagnetic in r²SCAN, unlike the real metal; the moments lower that metal by about 40 meV per Y atom), hcp Sc (ferromagnetic in r²SCAN, unlike the real metal; the moments lower that metal by about 40 meV per Sc atom), grey Sn and graphite.", "No lower state came from starting with parallel or opposed spins."]}, "run_times": {"relaxation_and_ground_state": ["The learned potential PET-MAD, first guess at the structure, which DFT may not use (5 atoms): 13 s on 4 vCPUs (AMD EPYC).", "r²SCAN single point, 10 runs: from 6 s (5 atoms, 288 k-points, light settings) to 18 s (10 atoms, 144 k-points, spin-polarised, light settings) on 4 vCPUs (AMD EPYC), summing to 1.8 min.", "r²SCAN relaxation (5 atoms, 360 k-points, 4 steps): 11 s on 4 vCPUs (AMD EPYC).", "r²SCAN single point with band energies (5 atoms, 384 k-points, bands at 207 k-points): 12 s on 4 vCPUs (AMD EPYC).", "r²SCAN single point with density of states (5 atoms, 250 k-points, 2,000-point k-mesh for the density of states): 10 s on 4 vCPUs (AMD EPYC).", "r²SCAN+SOC single point with density of states (5 atoms, 250 k-points, 2,000-point k-mesh for the density of states): 11 s on 16 vCPUs (AMD EPYC).", "Together these used 13 vCPU-minutes."]}}